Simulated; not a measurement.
{"film": "amorphous In–Zn oxide (In:Zn = 1:5)", "defect": "one H in an oxygen vacancy", "method": "Plane-wave PAW DFT in VASP 6.6.1, with the potentials In_d, Ga_d_GW, Zn, O and H, at 450 eV, in a periodic amorphous cell of about 72 metal atoms, made self-consistent at the one k-point (¼, ¼, ¼). Each run begins with a rough one in PBEsol, which in a charged cell gives a BRMIX warning, as it starts from neutral atoms. Every run is a single point at a structure that r²SCAN relaxed in our DFT code, in a cell that a learned potential had quenched. A defect's structure is a minimum from a search about one site. It needn't be the lowest there, nor its charge the stable one. The cell has one defect for about 100 O, and a uniform background cancels any charge. Its O are matched to the perfect film's by the least movement, which also names any vacant site, and a distance from the defect is from the nearest of that site and its H. r²SCAN and LAK are meta-GGAs, and HSE06 is a screened hybrid. A quadrupole coupling, as NMR sees it, is C_Q = eQV_zz/h, where V_zz is the largest principal value in size of the electric field gradient at the nucleus, with the atoms at rest and no spin. η is that tensor's asymmetry, from 0 to 1, and near 1 the sign of C_Q means little. Q is 2.85783 for ²H, −25.58 for ¹⁷O, 772 for ¹¹⁵In, 107 for ⁷¹Ga and 122 for ⁶⁷Zn, in mb (Pyykkö, Mol. Phys. 116, 1328, 2018), the last good to 8%. The cores are frozen, so their polarisation is left out. The atoms described are any H, any hydroxyl's O, the nearest metal to any H on metal and, where electrons are trapped, the nearby metal or pair of metals whose spheres gain most s electrons in r²SCAN. Beside an H, those must also match the metals that hold the electrons in our DFT code. If that leaves no O or no metal, the most changed one is added, which is that within 4 Å whose 1s level the defect moves most, up or down. In, Ga and Zn count as bonded to O within 2.65, 2.35 and 2.5 Å, and to H within 2.45, 2.2 and 2.25, and H to O within 1.3.", "film's_making": "The film is modelled by 6 cubic, periodic and stoichiometric cells of 150 atoms, with no surface and no hydrogen of their own. A learned potential cooled each from a melt, at 30 K/ps from 1,900 to 700 K, at no pressure. Most compositions were cooled more slowly, but those like this one then tend to crystallise. 2 more of this film's cells were dropped for beginning to crystallise. r²SCAN relaxed the cells to zero pressure, though a cube keeps a shear stress of about 1 GPa, and aged them: it put a vacancy (neutral, and +2) or a proton at each O, or a hydride beside each metal atom, relaxed, undid that and relaxed again, and kept any form that was over 0.04 eV lower with no O–O or metal–metal bond. A wider search can still find lower ones. A sputtered or ALD film isn't made so, and its structure may differ.", "known_errors": "Against PySCF's r²SCAN with all electrons in 11 small molecules, the gradients at In, Ga and Zn were on average 10 to 12% too small with the usual potentials, and 2 to 4% with semicore ones, which free the next s and p shells. With either they were about 4% too small at O, and 3% too large at H. In four cells of amorphous InGaZnO₄, semicore potentials raised In's by 10%, Ga's by 9% and Zn's by 4%. No value here is corrected for that. In five defects' cells with the usual potentials, a cutoff of 600 eV or four k-points moved an element's in r²SCAN by under 1% on average. No larger cell was tried, and no second code has repeated a film.", "lab_check": "Against seven measured couplings of Zn, Ga and O in crystalline oxides and hydroxides, r²SCAN's median miss was 20%, which misses our bar of 15%, LAK's 20% and HSE06's 18%. r²SCAN's were 20 to 26% too small at three Ga, 43% at the one Zn, and up to 17% too large at three O. With semicore potentials, which we tried afterwards, its median miss was 18%. We found none at In or H, or in a film.", "series": "Quadrupole couplings: single H atoms in oxygen vacancies in amorphous In–Zn oxide (In:Zn = 1:5)", "cell": {"name": "cell 1, site 141", "atoms_with_no_defect": "In12 Zn60 O78", "side_Å": 12.31, "film's_density_g/cm³": 5.92}, "charge": "+1", "hydrogen_is": "H on metal", "metals_about_the_vacant_site_in_the_perfect_film": "In3", "atoms_within_4_Å_of_the_defect_or_described_below,_by_their_numbers_in_this_cell,_xyz_in_Å": "the vacant site: 0.31 -0.01 -0.23; H 149: 0.00 0.00 0.00; In 2: -1.65 0.04 0.77; In 7: 2.14 0.24 0.77; O 112: 1.94 2.15 0.04; O 123: 1.60 -1.40 1.81; In 6: 1.16 -0.99 -2.81; O 140: -0.95 0.23 2.84; O 110: -1.80 2.34 0.67; O 132: -0.91 -0.43 -3.02; O 91: 1.32 1.24 -2.89; O 115: -3.16 0.38 -0.74; O 101: 1.07 -2.79 -1.86; O 137: -2.15 -2.40 -0.96; In 10: 0.12 3.33 0.62; Zn 63: 0.61 -0.89 3.39; Zn 21: 1.85 2.79 -1.81; Zn 19: -0.57 1.52 -3.37; O 133: -2.83 -1.37 1.83; Zn 25: -2.70 2.25 -1.06; In 5: -2.85 -0.93 -2.33; O 122: 4.01 -0.96 0.35; Zn 24: -0.74 -3.53 -1.66", "about_this_form": ["The perfect film here is a lower form of the cell, to which the search for this defect led."], "nuclei": [{"nucleus": "²H of atom 149", "is": "an H on metal", "neighbours_(and_how_many_O_each_metal_has)": "In at 1.82 Å (4 O), In at 2.29 Å (4 O); nearest O at 2.79 and 2.90 Å", "C_Q_MHz": {"r²SCAN": 0.05, "LAK": 0.053, "HSE06": 0.052}, "η": {"r²SCAN": 0.17, "LAK": 0.17, "HSE06": 0.18}}, {"nucleus": "¹⁷O of atom 123", "is": "the most changed O within 4 Å", "neighbours_(and_how_many_O_each_metal_has)": "Zn at 1.93 Å (4 O), Zn at 1.93 Å (4 O), In at 2.01 Å (4 O)", "from_the_defect_Å": 2.78, "in_the_perfect_film": "Zn at 1.88 Å (4 O), Zn at 1.89 Å (4 O), In at 2.05 Å (5 O)", "moved_from_there_Å": 0.23, "in_the_perfect_film_in_r²SCAN": {"C_Q_MHz": 4.76, "η": 0.39}, "C_Q_MHz": {"r²SCAN": 5.03, "LAK": 4.58, "HSE06": 5.28}, "η": {"r²SCAN": 0.32, "LAK": 0.33, "HSE06": 0.35}}, {"nucleus": "¹¹⁵In of atom 2", "is": "the nearest metal to an H on metal", "neighbours": "O at 2.12, 2.16, 2.19 and 2.32 Å; H at 1.82 Å; nearest metal Zn at 3.06 Å", "from_the_defect_Å": 1.82, "in_the_perfect_film": "O at 2.10, 2.14, 2.15, 2.19 and 2.32 Å; nearest metal Zn at 3.04 Å", "moved_from_there_Å": 0.11, "in_the_perfect_film_in_r²SCAN": {"C_Q_MHz": 250, "η": 0.16}, "C_Q_MHz": {"r²SCAN": 288, "LAK": 284, "HSE06": 301}, "η": {"r²SCAN": 0.68, "LAK": 0.68, "HSE06": 0.67}}], "other_atoms_within_4_Å": {"columns": "the atom (and its neighbours), its distance from the defect in Å, C_Q in MHz in the perfect film in r²SCAN, the same here in r²SCAN, LAK and HSE06, and η here in r²SCAN", "rows": ["In 7 (4 O and 1 H, was 5 O) 2.10 478 -418 -414 -450 0.78", "O 112 (In2Zn2) 2.72 -1.78 -3.67 -3.46 -3.89 0.45", "In 6 (5 O) 2.88 189 270 267 287 0.34", "O 140 (InZn3) 3.00 1.70 1.62 1.54 1.72 0.56", "O 110 (In2Zn2) 3.03 0.96 -0.74 0.70 -0.75 0.88", "O 132 (In2Zn2) 3.07 -3.03 -3.28 -3.07 -3.53 0.43", "O 91 (InZn3) 3.11 2.44 3.46 3.25 3.61 0.10", "O 115 (In2Zn2) 3.27 2.14 2.08 1.91 2.25 0.47", "O 101 (In2Zn) 3.31 5.56 5.23 4.77 5.54 0.29", "O 137 (InZn2) 3.36 3.10 3.23 3.01 3.41 0.49", "In 10 (5 O) 3.39 262 246 244 260 0.84", "Zn 63 (4 O) 3.55 30.4 24.7 25.2 25.3 0.52", "Zn 21 (4 O) 3.57 14.0 15.6 15.9 15.9 0.52", "Zn 19 (4 O) 3.60 -16.2 -16.2 -16.5 -16.9 0.60", "O 133 (InZn3) 3.64 2.87 2.84 2.82 2.94 0.64", "Zn 25 (4 O) 3.67 23.4 23.6 24.0 24.0 0.54", "In 5 (5 O) 3.80 -197 -206 -204 -218 0.33", "O 122 (InZn4) 3.87 -2.33 -2.52 -2.45 -2.65 0.73", "Zn 24 (4 O) 3.94 -16.3 -16.6 -16.9 -17.3 0.74"]}, "run_times": ["r²SCAN ground state, with core levels and field gradients, in VASP, 2 runs (150 atoms): 355 to 434 s each on 16 vCPUs (Intel Xeon).", "LAK ground state, with core levels and field gradients, in VASP (150 atoms): 654 s on 16 vCPUs (AMD EPYC).", "HSE06 ground state, with core levels and field gradients, in VASP (150 atoms): 2,566 s on 16 vCPUs (AMD EPYC)."]}